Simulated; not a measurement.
{"material": "HfCd", "space_group": "P4/nmm (129)", "method": "Plane-wave PAW DFT in our DFT code, on a perfect, fully ordered crystal, which may really be disordered, or stable only at another pressure or temperature. The main method, r²SCAN, relaxed it at 0 K within its space group, and searched its primitive cell for a lower electronic or magnetic state. Its Fermi surface is in r²SCAN, PBEsol, LAK (the meta-GGA of Lebeda, Aschebrock and Kümmel), HSE06 and r²SCAN with spin–orbit coupling, all from that structure and any moments, with no further search. Spin–orbit coupling is left out unless it's named. The interpolated bands were cut into sheets at a row of energies, for a thermal mean at 295 K, and Chambers's formula was summed over the electrons' semiclassical orbits on them, without magnetic breakdown. Except in any section on phonons, the scattering isn't calculated. Every state is assumed to have either the same mean free path λ or the same relaxation time, whose size then cancels from the weak-field Hall coefficient.", "definitions": "The Hall tensor R is that of E = (R B) × J, and is negative for electrons. Its mean is a third of its trace. The Hall density is 1/|eR|, from that mean, and counts the carriers only for a single round pocket. ρλ is the resistivity times an equal path, and its mean is that of the mean conductivity. The Hall mobility is the size of the mean R over the mean resistivity, so in an anisotropic metal it mixes directions. It's left out where the anisotropy is extreme, or puts it above the mobility for every choice of axes. The ballistic conductance is per area of the named plane. x lies along a, y in the plane of a and b, and z at right angles to both.", "tests": "Our tests, as shares of a Hall tensor's largest component (or of 0.5e-10 m³/C, if that is more), for assumed scattering: in the main method, finer meshes and sheets moved about 4,000 metals' tensors at 0 K by a median 0.3%, about one in 100 by over 10%, and the worst by 56%. Our own sum over the triangles stands in for the orbits where the usual sheets failed, where ρλ differs over tenfold between directions, or where the tensors at 0 and 295 K lie very far apart. In PBEsol, VASP with BoltzTraP2 repeated 131 cells of up to 8 atoms within a median 2.5% for equal paths and 5% for equal times, though a tenth were over about 20% off, and the worst 73%. The finer settings moved the mean transverse magnetoresistance at 100 T nm by a median 0.3% of itself and up to 20%, where it's over 0.001%. HSE06's k-mesh is twice as coarse as the others', and neither it nor the phonons' meshes were tested.", "lab_check": "Our Hall coefficients missed their lab check, which was fixed beforehand for equal paths. In 15 nonmagnetic compounds at room temperature, two of them silicides and none an aluminide, the main method's differed from the measured ones by a median 59%, with one sign wrong, and 5 of 14 elements' signs were wrong too. For equal times the compounds' differed by 57%, with no sign wrong. With the phonons' own scattering they differed by 39%, with no sign wrong, in the 14 that gave a value. Most of the measurements are of films or were read off figures, and three doubtful ones were left out. Other studies of three of our worst misses, which we looked for only afterwards, differ from those used by up to tenfold and lie nearer to ours, so these figures may overstate our errors up to twofold.", "series": ["Crystals in P4/nmm with 2 Hf and 2 X in the primitive cell: Hall coefficients"], "doubts": ["Some of these results are doubtful; see the notes after them."], "with_the_phonons'_scattering": {"method": "The linearised Boltzmann equation was solved at 295 K, at each functional's own 0 K lattice and without spin–orbit coupling, with harmonic phonons and their couplings from density-functional perturbation theory. It leaves out thermal expansion, anharmonicity, defects and all other scattering. The mean free path is ρλ over the resistivity, averaged over three axes.", "doubts": ["Some of these results are doubtful; see the notes after them."], "by_method": {"r²SCAN": {"Hall_coefficient_1e-10_m3_C": {"field along a": 6.38, "field along c": 1.01, "mean": 4.59}, "resistivity_uohm_cm": {"along a": 18.6, "along c": 26.6, "mean": 20.7}, "mean_free_path_nm": 7.33, "Hall_mobility_cm2_V_s": 22.0, "cell_lengths_A": [3.059, 3.059, 9.104]}, "PBEsol": {"Hall_coefficient_1e-10_m3_C": {"field along a": 7.32, "field along c": 1.88, "mean": 5.51}, "resistivity_uohm_cm": {"along a": 22.5, "along c": 31.6, "mean": 24.9}, "mean_free_path_nm": 5.33, "Hall_mobility_cm2_V_s": 22.0, "cell_lengths_A": [3.044, 3.044, 8.908]}, "RPBE": {"Hall_coefficient_1e-10_m3_C": {"field along a": 5.64, "field along c": 1.4, "mean": 4.23}, "resistivity_uohm_cm": {"along a": 21.8, "along c": 30.5, "mean": 24.1}, "mean_free_path_nm": 6.39, "Hall_mobility_cm2_V_s": 18.0, "cell_lengths_A": [3.116, 3.116, 9.316]}}, "the_resistivity's_lab_check": "This method missed its lab check. At room temperature the main method differed from the measured phonon-limited resistivities of 10 compounds by a factor of 1.6 on average (7 too low). Studies of one compound can differ by 70%. It differed from 16 less certain values, most of which include defects' resistance, by a factor of 1.9 on average (15 too low).", "notes_on_the_results": {"doubts": ["In PBEsol the resistivity hadn't converged with the scattering's mesh.", "In PBEsol the program warned that its phonons hadn't converged with their meshes."]}}, "Hall_coefficient_at_295_K_for_assumed_scattering_1e-10_m3_C": {"r²SCAN": {"equal_mean_free_paths": {"field along a": 5.69, "field along c": -1.45, "mean": 3.31}, "equal_relaxation_times": {"field along a": 5.19, "field along c": 0.194, "mean": 3.52}}, "PBEsol": {"equal_mean_free_paths": {"field along a": 5.05, "field along c": -1.14, "mean": 2.99}, "equal_relaxation_times": {"field along a": 4.84, "field along c": 0.437, "mean": 3.37}}, "LAK": {"equal_mean_free_paths": {"field along a": 5.84, "field along c": -2.0, "mean": 3.23}, "equal_relaxation_times": {"field along a": 6.2, "field along c": 0.428, "mean": 4.28}}, "HSE06": {"equal_mean_free_paths": {"field along a": 5.65, "field along c": -1.96, "mean": 3.11}, "equal_relaxation_times": {"field along a": 5.66, "field along c": 0.229, "mean": 3.85}}, "r²SCAN with spin–orbit coupling": {"equal_mean_free_paths": {"field along a": 5.73, "field along c": -1.52, "mean": 3.31}, "equal_relaxation_times": {"field along a": 5.23, "field along c": 0.199, "mean": 3.56}}}, "its_mean_for_equal_paths": {"sign": "All 5 methods with a value have it positive, though they share that assumption.", "range_across_methods_1e-10_m3_C": 0.32, "as_percent_of_their_mean_size": 10.0}, "from_that_mean": {"r²SCAN": {"sign": "as of holes", "Hall_density_1e22_per_cm3": 1.89, "Hall_density_per_atom": 0.402, "Hall_mobility_for_each_nm_of_path_cm2_V_s": 2.15}, "PBEsol": {"sign": "as of holes", "Hall_density_1e22_per_cm3": 2.09, "Hall_density_per_atom": 0.445, "Hall_mobility_for_each_nm_of_path_cm2_V_s": 2.09}, "LAK": {"sign": "as of holes", "Hall_density_1e22_per_cm3": 1.94, "Hall_density_per_atom": 0.412, "Hall_mobility_for_each_nm_of_path_cm2_V_s": 1.89}, "HSE06": {"sign": "as of holes", "Hall_density_1e22_per_cm3": 2.0, "Hall_density_per_atom": 0.427, "Hall_mobility_for_each_nm_of_path_cm2_V_s": 1.84}, "r²SCAN with spin–orbit coupling": {"sign": "as of holes", "Hall_density_1e22_per_cm3": 1.88, "Hall_density_per_atom": 0.401, "Hall_mobility_for_each_nm_of_path_cm2_V_s": 2.12}}, "by_band_in_r²SCAN_for_equal_paths": {"about": "The bands near the Fermi level, upwards in energy, but for those with next to no part. Two that a screw axis sticks together on a face of the zone count as one.", "bands": [{"percent_of_the_conductivity": 55.5, "part_of_the_mean_Hall_coefficient_1e-10_m3_C": 5.49}, {"percent_of_the_conductivity": 44.5, "part_of_the_mean_Hall_coefficient_1e-10_m3_C": -2.18}]}, "magnetoresistance": {"about": "The rise of the resistivity in a field, in % and to no finer than 0.001, for equal paths. It depends only on the field times the path. A mean is over fields and currents along x, y and z. These values have no lab check.", "transverse_mean": {"r²SCAN": {"100 T nm": 0.97, "1000 T nm": 40.0}, "PBEsol": {"100 T nm": 1.0, "1000 T nm": 41.0}, "LAK": {"100 T nm": 0.91, "1000 T nm": 41.0}, "HSE06": {"100 T nm": 0.93, "1000 T nm": 41.0}, "r²SCAN with spin–orbit coupling": {"100 T nm": 1.1, "1000 T nm": 41.0}}, "longitudinal_mean": {"r²SCAN": {"100 T nm": 0.56, "1000 T nm": 17.0}, "PBEsol": {"100 T nm": 0.57, "1000 T nm": 17.0}, "LAK": {"100 T nm": 0.56, "1000 T nm": 19.0}, "HSE06": {"100 T nm": 0.55, "1000 T nm": 19.0}, "r²SCAN with spin–orbit coupling": {"100 T nm": 0.53, "1000 T nm": 16.0}}, "in_r²SCAN_at_100_T_nm": {"field along x": {"current along x": 0.51, "current along y": 0.66, "current along z": 1.0}, "field along y": {"current along x": 0.66, "current along y": 0.51, "current along z": 1.0}, "field along z": {"current along x": 1.2, "current along y": 1.2, "current along z": 0.65}}}, "Fermi_surface": {"r²SCAN": {"rho_lambda_1e-16_ohm_m2": {"along a": 14.2, "along c": 18.5, "mean": 15.4}, "mean_speed_1e5_m_s": 6.76, "ballistic_conductance_1e15_S_m2": {"(001)": 0.392, "(100)": 0.472, "(110)": 0.517, "(101)": 0.476, "(111)": 0.523}}, "PBEsol": {"rho_lambda_1e-16_ohm_m2": {"along a": 12.9, "along c": 18.0, "mean": 14.3}, "mean_speed_1e5_m_s": 6.23, "ballistic_conductance_1e15_S_m2": {"(001)": 0.41, "(100)": 0.522, "(110)": 0.564, "(101)": 0.52, "(111)": 0.568}}, "LAK": {"rho_lambda_1e-16_ohm_m2": {"along a": 15.7, "along c": 21.0, "mean": 17.1}, "mean_speed_1e5_m_s": 6.97, "ballistic_conductance_1e15_S_m2": {"(001)": 0.349, "(100)": 0.429, "(110)": 0.468, "(101)": 0.431, "(111)": 0.472}}, "HSE06": {"rho_lambda_1e-16_ohm_m2": {"along a": 15.4, "along c": 21.2, "mean": 17.0}, "mean_speed_1e5_m_s": 7.82, "ballistic_conductance_1e15_S_m2": {"(001)": 0.349, "(100)": 0.435, "(110)": 0.474, "(101)": 0.436, "(111)": 0.477}}, "r²SCAN with spin–orbit coupling": {"rho_lambda_1e-16_ohm_m2": {"along a": 14.4, "along c": 18.8, "mean": 15.6}, "mean_speed_1e5_m_s": 6.61, "ballistic_conductance_1e15_S_m2": {"(001)": 0.387, "(100)": 0.465, "(110)": 0.509, "(101)": 0.469, "(111)": 0.514}}}, "at_0_K": {"Hall_coefficient_1e-10_m3_C": {"r²SCAN": {"equal_mean_free_paths": {"field along a": 5.75, "field along c": -1.43, "mean": 3.36}, "equal_relaxation_times": {"field along a": 5.18, "field along c": 0.187, "mean": 3.52}}}, "largest_change_of_a_component_with_finer_meshes_and_sheets_in_r²SCAN": {"equal_mean_free_paths": {"1e-10_m3_C": 0.027, "percent_of_the_largest_component": 0.5}, "equal_relaxation_times": {"1e-10_m3_C": 0.05, "percent_of_the_largest_component": 1.0}}}, "copper_calculated_likewise": {"Hall_coefficient_at_295_K_1e-10_m3_C": {"with_the_phonons'_scattering": {"r²SCAN": -0.399, "PBEsol": -0.389, "RPBE": -0.477}, "equal_mean_free_paths": {"r²SCAN": -0.357, "PBEsol": -0.358, "LAK": -0.35, "HSE06": -0.375}, "equal_relaxation_times": {"r²SCAN": -0.452, "PBEsol": -0.453, "LAK": -0.444, "HSE06": -0.472}}, "transverse_magnetoresistance_at_100_T_nm_percent": {"r²SCAN": 0.027, "PBEsol": 0.027, "LAK": 0.027, "HSE06": 0.028}}, "structure_in_r²SCAN": {"conventional_cell": {"lengths_A": [3.0587, 3.0587, 9.104], "angles_deg": [90.0, 90.0, 90.0]}, "primitive_vectors_A": [[3.0587, 0.0, 0.0], [0.0, 3.0587, 0.0], [0.0, 0.0, 9.104]], "fractional_sites": [["Hf", 0.5, 0.0, 0.1194], ["Hf", 0.0, 0.5, 0.8806], ["Cd", 0.5, 0.0, 0.6218], ["Cd", 0.0, 0.5, 0.3782]]}, "notes_on_the_results": {"doubts": ["In HSE06 the program warned of a possible lower state, with a gap or unpaired spins, though true metals can get that warning too. None was searched for.", "For a field along at least one axis, the Hall coefficient's sign depends on the scattering."]}, "run_times": ["r²SCAN relaxation of the crystal, with a search for lower electronic states, in our DFT code (4 atoms): 44 s on 32 vCPUs (AMD EPYC).", "r²SCAN Fermi sheets at 295 K, with their orbits in a magnetic field, in our DFT code (4 atoms): 112 s on 16 vCPUs (Intel Xeon).", "r²SCAN Fermi sheets at 0 K, with their orbits in a magnetic field, in our DFT code, 2 runs (4 atoms): 29 to 74 s each on 16 vCPUs (AMD EPYC, Intel Xeon).", "PBEsol Fermi sheets at 295 K, with their orbits in a magnetic field, in our DFT code (4 atoms): 82 s on 16 vCPUs (Intel Xeon).", "LAK Fermi sheets at 295 K, with their orbits in a magnetic field, in our DFT code (4 atoms): 93 s on 16 vCPUs (Intel Xeon).", "HSE06 Fermi sheets at 295 K, with their orbits in a magnetic field, in our DFT code (4 atoms): 84 s on 16 vCPUs (AMD EPYC).", "r²SCAN with spin–orbit coupling Fermi sheets at 295 K, with their orbits in a magnetic field, in our DFT code (4 atoms): 107 s on 16 vCPUs (Intel Xeon).", "r²SCAN phonons and their Hall coefficient, in our DFT code (4 atoms): 673 s on 32 vCPUs (Intel Xeon).", "PBEsol relaxation of the crystal, with a search for lower electronic states, in our DFT code (4 atoms): 28 s on 32 vCPUs (AMD EPYC).", "PBEsol phonons and their Hall coefficient, in our DFT code (4 atoms): 426 s on 32 vCPUs (AMD EPYC).", "RPBE relaxation of the crystal, with a search for lower electronic states, in our DFT code (4 atoms): 43 s on 32 vCPUs (Intel Xeon).", "RPBE phonons and their Hall coefficient, in our DFT code (4 atoms): 446 s on 32 vCPUs (AMD EPYC)."]}